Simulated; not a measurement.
{"formula": "AgInGeTe4", "space_group": "I-4", "property": "band gap under pressure", "method": {"name": "r²SCAN+rVV10, from cells of slightly less and more volume with the shape and atoms relaxed, at 0 K", "program": "dft", "known_error": "In our tests of r²SCAN on nine mostly stiff crystals without moments, the gap's dE/d ln V was on average 1.0 eV from the measured one and its dE/dP 7 meV per GPa, though a soft crystal's error per GPa can be many times that."}, "notes": ["The slopes leave out spin–orbit coupling, which can change them.", "The remaining notes are on the crystal's structure and ground state.", "r²SCAN+rVV10 puts Cu's and Ag's filled d levels too high, so such a compound's gap is typically 0.6 to 1.1 eV too narrow, and can close.", "With spin–orbit coupling a gap in r²SCAN+rVV10 is usually too narrow, so it needn't be nearer the real one than the gap without."], "structure": {"cell": {"a": 6.145, "c": 11.901}, "sites": [["Ag", "2a", 0, 0, 0], ["In", "2c", 0, 0.5, 0.25], ["Ge", "2b", 0, 0, 0.5], ["Te", "8g", 0.2054, 0.2677, 0.6329]], "relaxed_in": "r²SCAN+rVV10", "starting_structure": "a guess, made by putting other elements into another crystal's structure, and relaxing or resizing it with learned potentials"}, "values": {"gap_slope_with_pressure_meV_per_GPa": -88.1, "gap_slope_with_log_volume_eV": 2.87, "least_direct_gap_slope_with_log_volume_eV": -1.05, "hydrostatic_bulk_modulus_GPa": 32.6}, "ground_state": {"method": "r²SCAN+rVV10", "program": "dft", "energy_above_hull_meV_per_atom": 0, "band_gap_eV": 0.93, "band_gap_with_spin_orbit_eV": 0.69, "magnetic_order": "none"}, "notes_on_the_results": {"notes": ["With 2% less and more volume (steps of 0.02 in ln V), and the shape and atoms relaxed, the pressure changes by +0.69 and −0.62 GPa, which is a bulk modulus of 32.6 GPa. Each 1% of volume changes a by 0.32% and c by 0.36%.", "The r²SCAN+rVV10 gap changes by −58 meV when squeezed and by +57 meV when stretched, so dE/d ln V is 2.87 eV and dE/dP is −88.1 meV per GPa.", "The least direct gap changes by +21 meV when squeezed and by −21 meV when stretched, so its dE/d ln V is −1.05 eV and its dE/dP is 32.1 meV per GPa."]}, "run_times": {"this_property": ["r²SCAN+rVV10 relaxation in a fixed cell, 5 runs (7 atoms, 200 k-points): from 9 s (2 steps) to 20 s (4 steps) on 16 vCPUs (AMD EPYC), summing to 70 s.", "r²SCAN+rVV10 single point with band energies, 3 runs (7 atoms, 5×5×5 k-mesh): from 17 s to 26 s (both of those: bands at 37 k-points) on 4 vCPUs (AMD EPYC), summing to 63 s.", "Together these used 23 vCPU-minutes."]}}